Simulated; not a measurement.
{"formula": "CoSe", "space_group": "Pmmn", "property": "altermagnetism and spin splitting", "method": {"name": "r²SCAN+rVV10", "program": "dft", "known_error": "Its classing of a given order agreed with a second analysis for all 137 antiferromagnets in our tests, so it is as sure as the calculated order and structure."}, "notes": ["In the calculated order, spins are opposed in half of the Co–Co pairs at 2.66 Å and in all at 3.66 Å. The real crystal's pattern can be another.", "The remaining notes are on the crystal's structure and ground state.", "Without a U, r²SCAN+rVV10 can turn an insulating sulfide or selenide with moments into a metal, as r²SCAN did GaV₄S₈ in our tests, though most such metals had no gap in HSE06 either.", "r²SCAN+rVV10 can give a metal moments that are too large, or that the real one lacks, and can choose the wrong order.", "r²SCAN puts the magnetic metals Cr, Fe and Co too low in energy beside many of their compounds, so this crystal's energy above the hull may be too high."], "caution": "The crystal's structure or ground state is in some doubt; see the notes after the results.", "structure": {"origin_choice": 2, "cell": {"a": 3.663, "b": 3.839, "c": 5.425}, "sites": [["Co", "2a", 0.25, 0.25, 0.0166], ["Se", "2b", 0.25, 0.75, 0.2646]], "relaxed_in": "r²SCAN+rVV10", "starting_structure": "a calculated one from the Alexandria database"}, "values": {"is_altermagnet": false, "largest_spin_moment_within_a_sphere_μB": 1.82}, "ground_state": {"method": "r²SCAN+rVV10", "program": "dft", "energy_above_hull_meV_per_atom": 101, "magnetic_order": "antiferromagnetic"}, "notes_on_the_results": {"notes": ["It isn't an altermagnet, since a translation takes one spin's atoms to the other's, which makes the two spins' bands the same at every k-point. None of the orders that were searched is one.", "The remaining notes are on the crystal's structure and ground state.", "The crystal's relaxation began in space group P2_1/m with 4 atoms in the primitive cell, and ended within 0.03 Å of the higher symmetry of space group Pmmn.", "Another structure of this formula, one built by analogy with a form of MnSe, in space group F-43m, lies 69 meV per atom below the crystal.", "Another structure of this formula, one from the Materials Project in space group P6_3/mmc, lies 35 meV per atom below the crystal.", "In its magnetic order, a distortion strains the crystal by up to 1.0%, which is averaged out in the structure that is given."]}}